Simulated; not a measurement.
{"formula": "Ce8C4O3", "space_group": "C2/m", "property": "magnetic ground state among collinear orders", "method": {"name": "r²SCAN", "program": "dft", "known_error": "On compounds of Ce, Yb and the actinides in our tests, it told rightly whether a magnet has a net moment or is an antiferromagnet in 29 of 41, and gave moments to 30 of 43 that have no magnetic order. Its competing phases and elements may have used any of our builds. Put on one zero, their energies agreed within 0.13 meV per atom in nine of ten, but about one magnetic run in fifty ended in another state."}, "notes": ["The moments are spins alone, and a site's is that within a sphere whose radius is about 0.4 of its atom's shortest bond.", "A label such as Ce1 counts that element's sites, in the structure's order.", "The polarisation is averaged over about 0.1 eV.", "r²SCAN leaves the 4f electron of trivalent Ce at the Fermi level, which can make an insulator a metal. A partly filled 4f shell has several states in r²SCAN, and a calculation can end in one that is up to 0.1 eV per atom above the lowest.", "r²SCAN can give a metal moments that are too large, or that the real one lacks, and can choose the wrong order.", "The moment on Ce is the spin alone, without the orbital moment, which opposes the spin and is usually larger."], "caution": "Some of these results are doubtful; see the notes after them.", "values": {"magnetic_order": "ferromagnetic", "kind_of_order_is_decided_in_this_method": false, "net_moment_μB_per_formula_unit": 7.03, "magnetisation_T": 0.3, "site_moments_μB": {"Ce1": 0.69, "Ce2": 0.55, "Ce3": 0.83, "Ce4": 0.55, "C2": -0.07, "C3": -0.07}, "spin_polarisation_at_fermi_level_percent": 52, "list_of_orders": [{"order": "parallel spins", "energy_meV_per_magnetic_atom": 0}, {"order": "spins opposed in none of the Ce3–Ce4 pairs at 3.56 Å, half of the Ce1–Ce3 pairs at 3.56 Å, none of the Ce2–Ce3 pairs at 3.61 Å, half of the Ce2–Ce2 pairs at 5.13 Å, 2/3 of the Ce3–Ce3 pairs at 5.13 Å and half of the Ce1–Ce1 pairs at 5.14 Å", "energy_meV_per_magnetic_atom": 3.2}, {"order": "spins opposed in all of the Ce3–Ce4 pairs at 3.56 Å, half of the Ce1–Ce3 pairs at 3.56 Å, half of the Ce2–Ce3 pairs at 3.61 Å, half of the Ce2–Ce2 pairs at 5.13 Å, 1/3 of the Ce3–Ce3 pairs at 5.13 Å and half of the Ce1–Ce1 pairs at 5.14 Å", "energy_meV_per_magnetic_atom": 4.9}, {"order": "spins opposed in none of the Ce3–Ce4 pairs at 3.56 Å, none of the Ce1–Ce3 pairs at 3.56 Å, all of the Ce2–Ce3 pairs at 3.61 Å, none of the Ce2–Ce2 pairs at 5.13 Å, none of the Ce3–Ce3 pairs at 5.13 Å and none of the Ce1–Ce1 pairs at 5.14 Å", "energy_meV_per_magnetic_atom": 5.9}]}, "structure": {"cell": {"a": 10.226, "b": 10.258, "c": 7.241, "beta": 134.76}, "sites": [["Ce", "4g", 0, 0.2463, 0], ["Ce", "4h", 0, 0.2504, 0.5], ["Ce", "4i", 0.2447, 0, 0.4875], ["Ce", "4i", 0.2492, 0, 1.0011], ["C", "2a", 0, 0, 0], ["C", "2d", 0, 0.5, 0.5], ["C", "4e", 0.25, 0.25, 0], ["O", "2c", 0, 0, 0.5], ["O", "4f", 0.25, 0.25, 0.5]], "relaxed_in": "r²SCAN", "starting_structure": "a calculated one from the Alexandria database"}, "ground_state": {"method": "r²SCAN", "program": "dft", "energy_above_hull_meV_per_atom": 20}, "notes_on_the_results": {"notes": ["By their coarse meshes of k-points, the list's energies can be several meV off.", "The magnetic order is undecided, since the lowest states are too close to rank with confidence. One of them has opposed spins and no net moment, and the values are for another. The pairs that O bridges at over 140° are Ce–O–Ce at 5.11 Å (180°) and 5.14 Å (180°).", "This is the lowest state found from 40 collinear starts. The list's distances and energies, per Ce, are from rougher runs with fewer k-points, on the structure relaxed from parallel spins. An order that turns over less often, as with two layers up and two down, or unevenly, as with one spin in four, lies closer to parallel spins, at +2.3 meV per Ce with the full k-points, but isn't counted as the best other state. At least one more order whose period is longer than the shortest in its direction lies closer too, and isn't counted either. The list leaves out further states, from +5.5 up."]}}